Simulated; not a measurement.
{"formula": "AlAs3O9", "space_group": "Cc", "property": "piezoelectric response", "method": {"name": "r²SCAN, from the Berry phases and stresses of strained cells, the Born charges and the vibrations at Γ, at 0 K", "program": "dft", "known_error": "In our tests of r²SCAN on three crystals like wurtzite, d₃₃ was 2 to 20% from the measured one, and a soft crystal's coefficients, or those whose electrons' and atoms' parts largely cancel, can be much further off."}, "notes": ["The coefficients are the independent ones of one domain, in Voigt's notation, with x along a and y in the plane of a and b. e is for a held strain, and d for a free crystal. Both change sign in the inverted crystal.", "The remaining notes are on the crystal's structure and ground state.", "The gap in r²SCAN is typically 20 to 30% too narrow, by our tests."], "structure": {"cell": {"a": 13.337, "b": 6.591, "c": 9.596, "beta": 126.55}, "sites": [["Al", "4a", 0, 0.233, 0], ["As", "4a", 0.1271, 0.1036, 0.8158], ["As", "4a", 0.2391, 0.468, 0.7317], ["As", "4a", 0.3711, 0.0826, 0.681], ["O", "4a", 0.0114, 0.106, 0.8326], ["O", "4a", 0.1123, 0.038, 0.1647], ["O", "4a", 0.145, 0.3515, 0.7758], ["O", "4a", 0.1455, 0.3772, 0.0721], ["O", "4a", 0.2688, 0.2813, 0.6321], ["O", "4a", 0.2768, 0.077, 0.0062], ["O", "4a", 0.3613, 0.4411, 0.4152], ["O", "4a", 0.4064, 0.0384, 0.3544], ["O", "4a", 0.4823, 0.1678, 0.6705]], "relaxed_in": "r²SCAN", "starting_structure": "a calculated one from the Alexandria database"}, "values": {"largest_longitudinal_e_C_per_m2": 0.18, "largest_longitudinal_d_pC_per_N": 1.9, "largest_shear_d_pC_per_N": 3.4, "size_of_hydrostatic_d_pC_per_N": 0.3, "largest_longitudinal_g_mV_m_per_N": 30.2, "largest_thickness_coupling_k2_percent": 0.4, "largest_shear_thickness_coupling_k2_percent": 0.6, "largest_clamped_film_e31f_C_per_m2": 0.16, "largest_harvesting_figure_GPa": 0.45, "e_C_per_m2": {"e11": 0.0, "e12": 0.11, "e13": 0.01, "e15": -0.01, "e24": -0.11, "e26": 0.06, "e31": -0.02, "e32": -0.15, "e33": 0.03, "e35": 0.08}, "d_pC_per_N": {"d11": -0.5, "d12": 1.0, "d13": -0.2, "d15": -0.3, "d24": -3.0, "d26": 1.2, "d31": 0.7, "d32": -1.6, "d33": 0.8, "d35": 1.7}, "elastic_constants_GPa": {"C11": 114, "C12": 51.2, "C13": 23.4, "C22": 135, "C23": 40.8, "C33": 91.6, "C44": 38.5, "C55": 49.4, "C66": 59.1, "C15": -18.7, "C25": -2.8, "C35": 0.6, "C46": 2.7}}, "ground_state": {"method": "r²SCAN", "program": "dft", "energy_above_hull_meV_per_atom": 29, "magnetic_order": "none"}, "notes_on_the_results": {"notes": ["The longitudinal e is largest in size along (x, y, z) = (−0.36, 0.78, 0.50), at −0.18 C/m². Of that, +0.14 comes from the electrons with the atoms held, and −0.32 from the atoms' shifts.", "A plate's most nearly longitudinal thickness vibration has a coupling k² of up to 0.4%, with the plate's normal along (x, y, z) = (−0.28, 0.75, 0.60). Along it, the static permittivity with the cell held is 7.1, and the stiffness against stretching is 125 GPa. A shear thickness vibration's k² is up to 0.6%, with the normal along b. Its motion is along (x, y, z) = (−0.12, 0.00, 0.99), with an e of 0.12 C/m² in size and a stiffness at zero field of 38.2 GPa. The static permittivity along that normal is 7.5.", "In a film that its substrate holds in the plane, the transverse coefficient e₃₁,f, which is the charge on its faces for a stretch in the plane, is up to 0.16 C/m² in size, with the film's normal along (x, y, z) = (−0.39, 0.00, 0.92). With that normal, e₃₁,f is −0.16 C/m² for a stretch along (x, y, z) = (0.00, 1.00, 0.00), against +0.06 for one across that. Of the −0.16, +0.18 comes from the electrons with the atoms held, and −0.34 from the atoms' shifts. The harvesting figure e₃₁,f²/ε is up to 0.45 GPa, with the normal along (x, y, z) = (−0.37, 0.00, 0.93), where the film's relative permittivity is 6.5.", "In size, the largest longitudinal d is 1.9 pC/N, along (x, y, z) = (−0.29, 0.82, 0.50). The largest voltage coefficient g of a plate with electrodes on its faces, which is d over the free crystal's permittivity, both along its normal, is 30.2 mV m/N, along (x, y, z) = (−0.29, 0.81, 0.51). The largest shear coefficient of any cut is 3.4 pC/N in size, with the field along c, which is (x, y, z) = (−0.60, 0.00, 0.80), and the shear in the plane normal to the field. The hydrostatic coefficient, which is the polarisation that an equal pressure on all sides gives, is 0.3 pC/N in size."]}, "run_times": {"this_property": ["r²SCAN DFPT Γ-point phonons, permittivity and Born charges with their ground state (26 atoms, 36 k-points, further k-points of its own for the field's response): 2.0 min on 16 vCPUs (Intel Xeon).", "r²SCAN single point with Berry-phase polarisation, 9 runs (26 atoms, 4×4×4 k-mesh): 10 to 31 s each on 16 vCPUs, summing to 3.3 min.", "Together these used 85 vCPU-minutes."]}}